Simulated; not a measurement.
{"formula": "Na3In2(PO4)3", "space_group": "C2/c", "property": "elastic stiffness", "method": {"name": "r²SCAN, from the stresses under strains of about 1% with the atoms relaxed, at 0 K", "program": "dft", "known_error": "In our tests of r²SCAN on semiconductors and insulators without moments, the bulk modulus was typically 6% from the measured one (167 crystals), and the shear modulus 4%, mostly too high (57)."}, "notes": ["The constants are the independent ones, in Voigt's notation, with x along a and y in the plane of a and b.", "The first three moduli are a polycrystal's, as Hill's means of Reuss's and Voigt's bounds, and they give the sound speeds and the Debye temperature. The hydrostatic bulk modulus is a single crystal's, in the limit of zero pressure. The minimum conductivity is Cahill's estimate of what vibrations alone would carry in the same solid fully disordered, at high temperature, and isn't the crystal's.", "An elastically stable crystal can still have unstable vibrations.", "The remaining notes are on the crystal's structure and ground state.", "The gap in r²SCAN is typically 20 to 30% too narrow, by our tests."], "caution": "The crystal's structure or ground state is in some doubt; see the notes after the results.", "structure": {"cell": {"a": 12.454, "b": 12.787, "c": 6.605, "beta": 114.15}, "sites": [["Na", "4a", 0, 0, 0], ["Na", "4e", 0, 0.2241, 0.25], ["Na", "4e", 0, 0.5171, 0.25], ["In", "8f", 0.2276, 0.3439, 0.1561], ["P", "4e", 0, 0.7738, 0.25], ["P", "8f", 0.2388, 0.3982, 0.634], ["O", "8f", 0.051, 0.2971, 0.9561], ["O", "8f", 0.0889, 0.1518, 0.7162], ["O", "8f", 0.1365, 0.0764, 0.3316], ["O", "8f", 0.1648, 0.4983, 0.6224], ["O", "8f", 0.1708, 0.3368, 0.4171], ["O", "8f", 0.2377, 0.3291, 0.8288]], "relaxed_in": "r²SCAN", "starting_structure": "a calculated one from the Materials Project"}, "values": {"bulk_modulus_GPa": 88.7, "shear_modulus_GPa": 46.1, "young_modulus_GPa": 118, "poisson_ratio": 0.28, "elastically_stable": true, "elastic_constants_GPa": {"C11": 139, "C12": 42.2, "C13": 64.7, "C22": 173, "C23": 53.8, "C33": 173, "C44": 48.6, "C55": 51.7, "C66": 30.6, "C15": 10.7, "C25": 1.1, "C35": -4.1, "C46": 3.0}, "density_g_per_cm3": 4.04, "hydrostatic_bulk_modulus_GPa": 88.0, "bulk_modulus_bounds_GPa": [88.0, 89.5], "shear_modulus_bounds_GPa": [44.5, 47.7], "universal_anisotropy_index": 0.39, "bulk_over_shear_modulus": 1.92, "young_moduli_along_x_y_z_GPa": [109, 152, 134], "linear_compressibilities_along_x_y_z_per_TPa": [4.82, 3.75, 2.79], "longitudinal_sound_speed_km_per_s": 6.1, "transverse_sound_speed_km_per_s": 3.38, "mean_sound_speed_km_per_s": 3.76, "debye_temperature_K": 490, "minimum_lattice_thermal_conductivity_W_per_m_K": 1.4}, "measured": ["Measured: density 4.048 g/cm³ (monoclinic, X-ray density)."], "ground_state": {"method": "r²SCAN", "program": "dft", "energy_above_hull_meV_per_atom": 0, "magnetic_order": "none"}, "notes_on_the_results": {"notes": ["The remaining notes are on the crystal's structure and ground state.", "Learned potentials relaxed some other structures of this formula and put them higher, and DFT didn't calculate them, so one may still be lower."]}, "run_times": {"this_property": ["r²SCAN relaxation in a fixed cell for the elastic constants, 9 runs (40 atoms, 45 k-points): from 18 s to 97 s (both of those: 5 steps) on 16 vCPUs, summing to 5.4 min."]}}